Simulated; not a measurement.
{"formula": "Zn3BeS4", "space_group": "I-42m", "property": "point defect", "of": {"defect": "Be vacancy"}, "method": {"name": "HSE06 supercell at one k-point, with the atoms held where r²SCAN left them after a search in PBEsol, and corrected for its size", "program": "VASP 6.6.1, with our DFT code for the band gap and the permittivities, and pydefect 0.10.1 for the correction", "known_error": "This sort of defect wasn't checked systematically, but donors' levels deeper than 0.1 eV were 0.3 eV from measured ones on average, and anion vacancies' 0.5 eV; it binds localised holes less deeply than our study in r²SCAN, by up to 2 eV in the widest gaps."}, "notes": ["Charges from +4 to −2 were calculated, in a supercell of 48 atoms whose images lie 9.8 Å apart. There, at one mean-value k-point, away from Γ, VASP relaxed 32 defect structures with PBEsol, and then, with r²SCAN, the best at each charge that the defect held. A relaxation stops, often at its first step in the second functional, once it is predicted to gain under 4 meV more in the first or 8 meV in the second, and that gain is counted. One that runs out of steps may have up to 50 meV left. The size correction (after Kumagai and Oba) uses a static permittivity of 8.2 to 8.3 by axis.", "VASP then ran HSE06 on six of the defect's structures and on the perfect cell, with the atoms held. Those are the states that were stable in r²SCAN or might become so, and the hybrid hasn't tested any other charge. The valence-band top is the perfect cell's highest level, moved by r²SCAN's step from its k-point to the true top, and the gap of 4.0 eV is HSE06's by our DFT code.", "At a charge of 0 or above, the vacancy's holes can bond the anions around it in many ways. So further starting structures brought those anions together, or moved one towards the empty site. The most promising new structures, if any, were also relaxed in r²SCAN, and count where it finds them clearly lower. A still lower one isn't ruled out.", "Only the nearest neighbours are listed, so longer bonds may be left out.", "The remaining notes are on the crystal's structure and ground state.", "The gap in r²SCAN is typically 20 to 30% too narrow, by our tests."], "caution": "Some of these results are doubtful; see the notes after them.", "values": {"host_band_gap_eV": 4.0, "stable_charges": [2, 0, -2], "further_charges_may_be_stable": true, "transition_levels": [{"charges": "+2/0", "above_valence_band_eV": 0.56, "below_conduction_band_eV": 3.44}, {"charges": "0/-2", "above_valence_band_eV": 1.18, "below_conduction_band_eV": 2.82}]}, "structure": {"cell": {"a": 5.262, "c": 10.485}, "sites": [["Zn", "2a", 0, 0, 0], ["Zn", "4d", 0, 0.5, 0.25], ["Be", "2b", 0, 0, 0.5], ["S", "8i", 0.2329, 0.2329, 0.382]], "relaxed_in": "r²SCAN", "starting_structure": "a calculated one from the Alexandria database"}, "ground_state": {"method": "r²SCAN", "program": "our DFT code", "energy_above_hull_meV_per_atom": 12, "magnetic_order": "none"}, "notes_on_the_results": {"notes": ["As the Fermi level rises through the gap, the defect's charge goes from +2 to 0, then −2. (+2/0) lies 0.56 eV above the valence-band top and 3.44 eV below the conduction-band bottom. It takes more than one electron at once, and there the charge +1 lies at most 0.56 eV higher (which is what a free hole adds to the charge of 0), so the size of any negative U isn't known. (0/−2) lies 1.18 eV above the valence-band top and 2.82 eV below the conduction-band bottom. It takes more than one electron at once, but there the charge −1 lies 0.02 eV higher, so near that a negative U isn't shown.", "Counting from the valence-band top, the study from r²SCAN's energies, in the same gap, has (+2/0) at 0.50 eV; (0/−1) unsettled at 0.78 eV; (−1/−2) at 1.38 eV. That study's energy at a charge of −1 isn't plain r²SCAN's, whose self-interaction tends to spread a carrier. The trapped hole's energy is taken from its orbital, as calculated in the same structure without that carrier.", "At a charge of −2, its 4 nearest S (at first 2.13 Å away) move about 0.05 Å outwards. At a charge of 0, its 4 nearest S (at first 2.13 Å away) move by up to 0.1 Å outwards and 0.4 Å inwards, and two S have formed a bond of 2.11 Å. At a charge of +2, one S atom nearby moves 1.9 Å, into the empty site, and then has 2 S at 2.09 Å.", "With self-interaction taken out, the study in r²SCAN traps a hole 1.38 eV from the valence-band top, at a charge of −1. Methods can differ by half an eV or more on such a carrier, even on one structure.", "HSE06 often makes so wide a gap too narrow, by a few tenths of an eV or, in the widest, by over 2 eV, so levels may lie further from one edge or both than is given, and one just inside the true gap may be missed."]}, "run_times": {"this_property": ["Our DFT code, r²SCAN single point (8 atoms, 75 k-points): 5 s on 4 vCPUs (AMD EPYC).", "Our DFT code, HSE06 single point with band energies (8 atoms, 32 k-points, bands at 1 k-point): 16 s on 16 vCPUs (AMD EPYC).", "Our DFT code, r²SCAN single point with band energies (8 atoms, 147 k-points, bands at 4 k-points): 6 s on 4 vCPUs (AMD EPYC).", "Our DFT code, r²SCAN DFPT Γ-point phonons, permittivity and Born charges with their ground state (8 atoms, 75 k-points, further k-points of its own for the field's response): 39 s on 4 vCPUs (AMD EPYC).", "pydefect, finite-size charge corrections, 46 runs: 1 to 5 s each on 4 vCPUs (AMD EPYC), summing to 2.2 min.", "Its runs, timed or not, include those on the perfect crystal, and the semilocal search for the defect's structures."]}}